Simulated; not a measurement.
{"material": "amorphous SiO₂/largely crystalline HfO₂ with an oxide layer of 75% Lu and 25% Sn", "family": "dipole layers between amorphous silica and largely crystalline hafnia", "design": {"dopant": "Sn", "codopant": "Lu", "share": 75}, "added_cations_1e14_per_cm2": {"Lu": 5.44, "Sn": 1.81}, "method": "Learned potentials made this structure. NEP89 quenched the two films, and PET-MAD relaxed them, and then, with every mass set to 25 u, melted the middle of the stack at 5000 K, held it at 3200 K for 4.5 ps, cooled it to 1400 K in 9 ps and then to 100 K, and relaxed it. r²SCAN at 500 eV (PAW, Γ point, dipole correction) then relaxed it for up to 12 steps, towards 0.12 eV/Å. Atoms tagged 0 stayed where the potentials put them, and those tagged 2 moved as one body. The undoped stacks' and crystalline oxides' values were calculated beforehand in the DFT code, with the same PAW files. A threshold shift is the vacuum step of a blank, which is the same stack with a layer of HfO₂, less this stack's.", "check_against_measurements": "This method missed its check: for six elements, differences between mean shifts were 0.32 V off, where 0.25 was allowed and predicting no change gives 0.44. That supports a large change's direction, and not its size. The other quantities are unchecked. No measured shift was compared for Lu. No measured shift was compared for Sn.", "limits": "There is no silicon channel, gate metal or fixed charge, and the layer was put at the interface by hand. The potentials have no explicit long-range electrostatics. PET-MAD's energies favour large dipoles more than r²SCAN's do, so it probably exaggerates differences between layers. The slab's free faces can set its gap. The melt's height is fixed by an assumed volume for each oxide, which the added thickness mostly repeats.", "note": "This is one small glass. Its step scatters from glass to glass by 0.6 to 1.2 V, depending on the layer, so only the mean of many is a prediction. A state's shares are as the DFT code divides it among the atoms, and another division would give other shares.", "zero_of_the_shifts": "The blank only adds HfO₂ to HfO₂, which should shift nothing, yet its vacuum step lies 0.26 ± 0.05 V from that of the stack with no layer, for an unknown cause. So the zero of these shifts is unsure by about that much, and those from the blank were mostly more negative than the measured ones.", "threshold_shift_of_all_cells_V": {"mean": -0.332, "standard_error": 0.072, "cells": 120, "mean_from_the_stack_with_no_layer": -0.061}, "r2SCAN": {"vacuum_step_hafnia_less_silica_eV": -2.204, "slab_gap_eV": 3.39, "highest_filled_state_shares": {"O": 0.91, "Si": 0.03, "Hf": 0.0, "Lu": 0.06, "Sn": 0.0}, "lowest_empty_state_shares": {"O": 0.47, "Si": 0.0, "Hf": 0.53, "Lu": 0.0, "Sn": 0.0}, "threshold_shift_V": 0.502, "largest_force_left_eV_per_angstrom": 0.314, "dopants": {"Lu": {"effective_coordination_number": 5.3, "oxygen_bond_angstrom": 2.206, "share_of_its_oxygens_on_Si": 0.58, "share_of_its_oxygens_on_Hf": 0.46}, "Sn": {"effective_coordination_number": 5.35, "oxygen_bond_angstrom": 2.053, "share_of_its_oxygens_on_Si": 0.22, "share_of_its_oxygens_on_Hf": 0.44}}, "Si_O_Si_bridges": 38, "oxygens_on_one_Si": 20, "O_O_bonds": 0}, "structure_from_the_learned_potentials": {"cell_angstrom": [10.5, 10.5, 29.0], "elements": "O O O O O Si Si Si Si O Si Si O O O O O O O O Si Si O O Si Si O O O O Si O O Si Si O O Si O O Si Si Si Si O Si O O O O O O Si Si O O O Si O O O O O Si O O O O O Si O O Hf O Hf Hf Hf Hf O O O O O O O O O O O Hf O O O O O O O O O O O O O O Hf Hf Hf O O O O O Hf Hf Hf O O O O O Hf Hf Hf Hf Hf Hf O Hf O Hf Hf O O O O O Hf Hf O O Hf O O O O O Lu O O Sn Lu Sn O O Lu Lu O O O Lu Lu O O O O", "tags": "011010011110010011100101011000111100001111111011100001110000000000111001221111211121211221222121121212211212212121211212122122221122111121222112111111111111111111111", "positions_angstrom": [[1.5, 6.109, 8.61], [8.676, 10.288, 15.387], [1.32, 7.834, 11.789], [9.453, 1.032, 5.283], [9.0, 6.614, 19.471], [4.208, 8.184, 6.288], [9.647, 2.476, 6.078], [7.664, 7.108, 16.344], [0.508, 9.161, 11.139], [0.747, 8.441, 18.175], [7.422, 4.269, 9.61], [3.072, 6.487, 8.477], [7.533, 4.379, 7.98], [1.454, 10.442, 11.546], [8.498, 3.562, 5.665], [2.8, 2.696, 7.602], [0.14, 2.272, 11.452], [4.187, 9.92, 11.132], [10.089, 4.236, 15.179], [9.347, 2.106, 7.641], [7.524, 4.675, 6.393], [0.324, 6.416, 11.79], [7.769, 8.031, 7.722], [2.61, 2.279, 12.3], [6.704, 9.218, 7.752], [0.289, 7.158, 8.975], [2.237, 4.312, 14.527], [3.265, 4.152, 5.518], [8.193, 6.123, 6.009], [9.105, 8.671, 5.482], [1.575, 1.563, 11.286], [5.41, 2.207, 12.484], [9.193, 0.886, 9.786], [6.485, 2.068, 11.334], [9.963, 10.041, 5.795], [0.976, 9.902, 5.275], [5.645, 8.907, 6.567], [2.952, 1.328, 8.467], [0.292, 0.916, 17.228], [6.38, 0.636, 10.591], [6.189, 5.71, 11.947], [3.127, 2.555, 16.401], [9.201, 2.235, 10.743], [1.095, 4.58, 15.619], [10.072, 6.51, 10.315], [2.338, 2.895, 6.046], [8.041, 2.11, 11.88], [3.58, 6.762, 9.972], [6.938, 5.602, 10.462], [3.351, 7.867, 7.641], [0.69, 3.065, 5.914], [9.98, 10.101, 7.417], [4.397, 5.188, 6.156], [5.166, 10.349, 9.904], [5.845, 9.099, 9.133], [4.766, 4.942, 11.968], [5.934, 4.643, 5.953], [2.359, 10.478, 5.89], [3.961, 5.355, 7.724], [3.424, 9.337, 5.468], [2.252, 0.192, 7.522], [2.692, 1.472, 5.296], [4.458, 0.77, 8.731], [8.807, 7.499, 6.615], [10.143, 7.243, 7.478], [4.354, 6.725, 5.541], [0.555, 8.708, 9.549], [8.896, 3.667, 10.028], [6.36, 3.139, 10.097], [9.003, 0.622, 8.198], [7.481, 0.161, 7.769], [1.297, 5.128, 11.754], [3.996, 4.839, 23.296], [5.146, 3.088, 23.721], [7.617, 8.174, 19.565], [8.149, 4.327, 14.574], [2.932, 4.576, 12.686], [0.15, 6.521, 18.231], [10.395, 3.098, 23.725], [1.619, 10.272, 20.115], [4.729, 7.509, 15.732], [5.15, 1.678, 19.205], [2.703, 3.096, 23.672], [5.772, 7.305, 12.427], [5.466, 4.84, 21.907], [9.65, 9.297, 11.962], [7.47, 7.96, 14.927], [5.465, 8.341, 21.904], [10.392, 10.097, 23.72], [7.502, 1.123, 19.454], [7.95, 10.096, 23.67], [7.992, 8.345, 21.713], [5.466, 1.343, 21.902], [9.94, 6.619, 13.12], [2.701, 10.093, 23.667], [9.248, 2.406, 19.372], [2.788, 1.529, 17.674], [2.745, 1.348, 21.712], [9.214, 7.39, 16.815], [2.743, 8.347, 21.708], [1.24, 6.043, 16.372], [5.143, 10.092, 23.717], [5.14, 6.59, 23.72], [6.924, 3.097, 20.117], [8.495, 4.423, 19.596], [1.331, 10.098, 22.194], [3.294, 1.141, 19.642], [7.994, 4.844, 21.715], [10.391, 6.594, 23.721], [7.308, 2.65, 14.972], [7.949, 6.598, 23.67], [3.892, 7.256, 18.804], [6.584, 3.092, 22.195], [0.514, 2.57, 18.406], [1.334, 3.098, 22.196], [7.194, 1.698, 17.553], [6.208, 6.628, 20.148], [7.995, 1.347, 21.714], [6.568, 9.913, 20.128], [7.953, 3.095, 23.672], [5.8, 3.267, 18.096], [3.993, 8.341, 23.293], [9.244, 8.345, 23.298], [4.243, 5.824, 20.087], [6.58, 6.592, 22.196], [9.247, 4.844, 23.299], [2.699, 6.597, 23.663], [3.999, 1.342, 23.296], [3.674, 9.079, 13.737], [2.301, 8.533, 19.442], [6.582, 10.093, 22.195], [0.215, 8.347, 21.908], [4.548, 3.25, 16.511], [2.915, 8.97, 16.802], [4.353, 4.338, 19.022], [7.26, 4.628, 18.172], [9.247, 1.347, 23.299], [4.789, 8.712, 17.451], [0.217, 1.35, 21.908], [2.744, 4.842, 21.71], [1.329, 6.596, 22.192], [1.513, 6.628, 19.934], [0.736, 9.031, 15.062], [0.215, 4.846, 21.906], [8.62, 9.837, 18.87], [3.916, 9.785, 19.095], [3.604, 7.829, 11.705], [1.72, 2.694, 19.922], [3.032, 1.559, 15.101], [5.607, 8.438, 14.186], [4.095, 0.735, 13.077], [7.0, 0.803, 15.583], [5.673, 10.189, 16.581], [3.065, 6.476, 13.341], [9.444, 8.601, 13.903], [2.527, 7.559, 15.089], [6.804, 7.753, 17.628], [7.447, 5.597, 15.868], [6.052, 10.402, 13.946], [9.698, 9.613, 17.111], [1.863, 0.064, 16.055], [10.282, 4.513, 18.428], [2.121, 1.66, 9.784], [1.697, 3.447, 16.723], [7.241, 5.081, 13.009]]}, "structure_after_r2SCAN": {"cell_angstrom": [10.5, 10.5, 29.0], "elements": "O O O O O Si Si Si Si O Si Si O O O O O O O O Si Si O O Si Si O O O O Si O O Si Si O O Si O O Si Si Si Si O Si O O O O O O Si Si O O O Si O O O O O Si O O O O O Si O O Hf O Hf Hf Hf Hf O O O O O O O O O O O Hf O O O O O O O O O O O O O O Hf Hf Hf O O O O O Hf Hf Hf O O O O O Hf Hf Hf Hf Hf Hf O Hf O Hf Hf O O O O O Hf Hf O O Hf O O O O O Lu O O Sn Lu Sn O O Lu Lu O O O Lu Lu O O O O", "tags": "011010011110010011100101011000111100001111111011100001110000000000111001221111211121211221222121121212211212212121211212122122221122111121222112111111111111111111111", "positions_angstrom": [[1.5, 6.109, 8.61], [8.879, 9.36, 15.199], [1.315, 7.498, 11.694], [9.453, 1.032, 5.283], [9.156, 5.381, 19.268], [4.208, 8.184, 6.288], [9.647, 2.476, 6.078], [7.812, 6.114, 16.05], [0.49, 8.878, 11.169], [0.811, 7.283, 18.027], [7.53, 4.172, 9.587], [3.072, 6.487, 8.477], [7.533, 4.379, 7.98], [1.407, 10.179, 11.574], [8.498, 3.562, 5.665], [2.8, 2.696, 7.602], [0.192, 2.057, 11.528], [4.139, 9.769, 11.064], [10.251, 3.269, 14.714], [9.347, 2.106, 7.641], [7.524, 4.675, 6.393], [0.436, 5.993, 11.546], [7.769, 8.031, 7.722], [2.746, 1.95, 12.202], [6.704, 9.218, 7.752], [0.257, 7.083, 8.945], [2.41, 3.942, 14.296], [3.265, 4.152, 5.518], [8.193, 6.123, 6.009], [9.105, 8.671, 5.482], [1.599, 1.283, 11.286], [5.527, 2.105, 12.591], [9.18, 0.819, 9.798], [6.54, 1.996, 11.374], [9.963, 10.041, 5.795], [0.976, 9.902, 5.275], [5.645, 8.907, 6.567], [2.952, 1.328, 8.467], [0.671, -0.165, 16.802], [6.308, 0.55, 10.694], [6.226, 5.395, 11.849], [3.308, 1.626, 16.128], [9.283, 2.138, 10.762], [1.187, 3.64, 15.309], [10.046, 6.289, 10.19], [2.338, 2.895, 6.046], [8.123, 2.051, 11.944], [3.631, 6.703, 9.946], [7.041, 5.494, 10.408], [3.351, 7.867, 7.641], [0.69, 3.065, 5.914], [9.98, 10.101, 7.417], [4.397, 5.188, 6.156], [5.134, 10.292, 9.885], [5.854, 9.078, 9.125], [4.82, 4.614, 11.645], [5.934, 4.643, 5.953], [2.359, 10.478, 5.89], [3.961, 5.355, 7.724], [3.424, 9.337, 5.468], [2.252, 0.192, 7.522], [2.692, 1.472, 5.296], [4.458, 0.77, 8.731], [8.807, 7.499, 6.615], [10.143, 7.243, 7.478], [4.354, 6.725, 5.541], [0.489, 8.597, 9.56], [9.003, 3.565, 10.039], [6.506, 2.997, 10.089], [9.003, 0.622, 8.198], [7.481, 0.161, 7.769], [1.469, 4.767, 11.346], [4.239, 3.617, 22.954], [5.389, 1.866, 23.379], [7.857, 6.998, 19.205], [8.275, 3.433, 14.1], [3.046, 4.185, 12.364], [0.276, 5.383, 18.043], [10.638, 1.875, 23.383], [1.848, 9.091, 19.778], [4.76, 6.554, 15.452], [5.336, 0.556, 18.903], [2.946, 1.873, 23.329], [5.782, 6.933, 12.385], [5.709, 3.617, 21.565], [9.636, 8.902, 11.997], [7.538, 7.088, 14.743], [5.708, 7.118, 21.562], [10.635, 8.874, 23.378], [7.731, -0.078, 19.138], [8.193, 8.873, 23.328], [8.235, 7.122, 21.371], [5.71, 0.12, 21.56], [10.06, 5.904, 12.883], [2.944, 8.87, 23.325], [9.472, 1.18, 18.983], [3.046, 0.528, 17.33], [2.988, 0.125, 21.37], [9.302, 6.397, 16.664], [2.986, 7.124, 21.366], [1.224, 5.002, 16.236], [5.386, 8.869, 23.375], [5.383, 5.367, 23.377], [7.155, 1.899, 19.783], [8.706, 3.216, 19.265], [1.574, 8.875, 21.852], [3.497, -0.001, 19.3], [8.237, 3.621, 21.373], [10.634, 5.371, 23.379], [7.555, 1.797, 14.81], [8.192, 5.376, 23.328], [4.131, 6.095, 18.449], [6.827, 1.869, 21.853], [0.738, 1.44, 18.05], [1.577, 1.876, 21.854], [7.333, 0.556, 17.264], [6.408, 5.449, 19.823], [8.238, 0.124, 21.372], [6.781, 8.7, 19.786], [8.196, 1.873, 23.33], [5.999, 2.161, 17.806], [4.236, 7.118, 22.951], [9.487, 7.122, 22.956], [4.421, 4.7, 19.782], [6.823, 5.369, 21.854], [9.49, 3.621, 22.957], [2.942, 5.374, 23.321], [4.242, 0.119, 22.954], [3.733, 8.677, 13.848], [2.514, 7.391, 19.017], [6.825, 8.87, 21.853], [0.458, 7.124, 21.566], [4.737, 2.31, 16.225], [2.975, 7.865, 16.776], [4.568, 3.207, 18.748], [7.485, 3.469, 17.842], [9.49, 0.124, 22.957], [4.977, 7.599, 17.226], [0.46, 0.128, 21.566], [2.988, 3.619, 21.368], [1.572, 5.373, 21.85], [1.796, 5.441, 19.602], [0.868, 7.957, 14.94], [0.458, 3.623, 21.564], [8.835, 8.708, 18.545], [4.184, 8.661, 18.833], [3.627, 7.643, 11.716], [1.913, 1.522, 19.605], [3.189, 0.794, 14.75], [5.658, 7.898, 14.21], [4.36, 0.402, 12.949], [7.249, -0.079, 15.322], [5.87, 9.021, 16.121], [3.098, 6.055, 13.058], [9.517, 7.798, 13.735], [2.568, 6.368, 15.037], [6.887, 6.622, 17.357], [7.709, 4.61, 15.546], [6.246, 9.798, 13.655], [10.049, 8.573, 16.818], [2.308, -1.036, 15.525], [10.479, 3.35, 18.14], [2.042, 1.498, 9.763], [1.854, 2.467, 16.331], [7.2, 4.573, 12.847]]}, "run_times": ["melt and quench of 2 cells with the learned potential PET-MAD, 64 runs (165 atoms): 3,863 to 7,156 s each on 4 vCPUs (AMD EPYC).", "r²SCAN relaxation, 128 runs (165 atoms): 141 to 1,082 s each on 16 vCPUs (AMD EPYC, Intel Xeon).", "HSE06 single point, 4 runs (165 atoms): 471 to 678 s each on 16 vCPUs (AMD EPYC)."]}